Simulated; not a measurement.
{"formula": "La3ScO", "space_group": "Pm-3m", "property": "plasma frequency and Fermi velocity", "method": {"name": "r²SCAN+rVV10", "program": "The DFT code and BoltzTraP2 26.3.1", "known_error": "In our tests on 28 metals, its plasma frequencies missed the measured ones by 13% in the median and were mostly too high, most of all in the magnets Fe and FeSn, at 1.7 and 2.6 times the measured."}, "notes": ["BoltzTraP2 interpolated the bands from 168 irreducible k-points. The sums over the Fermi surface are at 300 K, without spin–orbit coupling. The plasma frequency is Drude's, unscreened. All electrons are taken to have one mean free path λ, which isn't calculated. Correlations that make electrons heavier are left out."], "structure": {"cell": {"a": 5.102}, "sites": [["La", "3c", 0, 0.5, 0.5], ["Sc", "1a", 0, 0, 0], ["O", "1b", 0.5, 0.5, 0.5]], "relaxed_in": "r²SCAN+rVV10", "starting_structure": "a calculated one from the Alexandria database"}, "values": {"plasma_frequency_eV": 4.12, "rms_fermi_velocity_1e5_m_per_s": 4.56, "resistivity_times_mean_free_path_1e-16_ohm_m2": 13.7}, "ground_state": {"method": "r²SCAN+rVV10", "program": "dft", "energy_above_hull_meV_per_atom": 55, "magnetic_order": "none"}, "notes_on_the_results": {"notes": ["On their own k-mesh, these sums have 0.83 states per eV and atom at the Fermi level."]}, "run_times": {"this_property": ["r²SCAN+rVV10 single point with band energies, 3 runs (5 atoms, 500 k-points): from 6 s (bands at 35 k-points) to 14 s (bands at 168 k-points) on 4 vCPUs (AMD EPYC), summing to 29 s.", "r²SCAN+rVV10 single point with band energies, 2 runs (5 atoms, 500 k-points, bands at 320 k-points): 8 to 13 s each on 16 vCPUs (AMD EPYC).", "BoltzTraP2, band interpolation and Boltzmann transport, 3 runs (5 atoms): from 4 s (5 bands, 35 irreducible k-points) to 4 s (6 bands, 168 irreducible k-points) on 4 vCPUs (Intel Xeon), summing to 12 s.", "Together these used 8.3 vCPU-minutes."]}}